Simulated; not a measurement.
{"subject": "Segregation of Ti in place of Cu to the coincidence interface of Al-terminated θ-CuAl2(001) with Ti(0001)", "series": ["Guests in place of Cu at the coincidence interface of Al-terminated θ-CuAl2(001) with Ti(0001), in which the guest changes", "Ti in place of Cu at the interfaces of CuAl2 (θ phase), in which the other material or the faces that meet changes"], "method": "Plane-wave PAW r²SCAN, at a cutoff of 450 eV, with no spin–orbit coupling, zero-point energy or entropy. The periodic cell has 150 sites and one guest for every 1.08 nm² of the interface, 8.5 Å from its images. Its size is fixed, and its second interface, whose atoms are held, is 12.4 Å away across the CuAl2. The learned potential PET-MAD proposed forms at the interface from 38 starts. r²SCAN relaxed 9 of those forms, mostly the likeliest to be lowest. The perfect crystal, in a cell of 96 sites, was searched likewise. Throughout, the perfect crystal included, the guest replaces one Cu atom. It may prefer another sort of site, which isn't compared here. A guest beside a vacancy wasn't tried, and a large one may lie lower there. Nor was it tried on the sites of the Ti or inside that, where it may lie lower. Relaxations ran to 0.015 eV/Å, looser than the program's default, on 4 k-points with a Gaussian smearing of 0.25 eV. Each energy is a single point on 26 k-points, at a smearing of 0.15 eV, with a search for lower electronic states, extrapolated to no smearing. In those the program solves a few k-points and interpolates to the rest, which isn't its default, and the search's trials take a coarser mesh. The other cells' meshes are about as dense. The other methods are such single points on r²SCAN's lowest structures, scaled to their own volume of CuAl2: PBEsol (360 eV, lengths × 1.0011) and RPBE (360 eV, lengths × 1.0199). Neighbours are an element's atoms up to 1.25 times as far as its nearest. A Bader charge is left out where the program warned that the basins are ill-defined. A segregation energy is a form's energy less that of the guest's lowest form in the perfect crystal, so a negative one means that the interface binds it. Whether the guest would dissolve or precipitate isn't tested.", "known_errors": "In our tests on 6 cases at interfaces, twice the area moved the lowest segregation energy by 0.04 eV on average (8% of the mean size, and at most 0.11 eV), and the change in the work of separation by 0.07 eV on average (8% of the mean size, and at most 0.18 eV). Harder searches on other potentials found a form over 0.05 eV lower, in the bulk or at the interface, in none of 20 random cases, and on the faces in 4 of 20. None of those tests had a compound wire or SiO2. ", "lab_check": "Too few measurements could be compared to pass or fail our segregation energies at interfaces. Against the only one, a loosely measured enthalpy at Al's interface with Al₂O₃, r²SCAN bound the guest too weakly, by 57% of the measured size.", "clean_interface": {"method": "r²SCAN", "surface_cells_of_wire_and_partner": [3, 15], "angle_between_their_shortest_lattice_vectors_deg": 15.0, "wire_strain_percent": 0, "partner_principal_strains_percent": [0.1, -3.6], "wire_thickness_A": 12.4, "partner_thickness_A": 9.3, "wire_atoms_in_a_full_layer": 18, "wire_atoms_added_at_the_interface": 0, "wires_outer_layers": [{"atoms": 18, "spacing_from_the_partners_first_layer_A": 2.48}], "pairs_across_the_interface": {"Al-Ti": {"shortest_A": 2.63, "within_3.37_A": {"pairs_per_nm2": 43.5, "mean_A": 2.87}}, "Cu-Ti": {"shortest_A": 2.8, "within_3.5_A": {"pairs_per_nm2": 5.6, "mean_A": 2.9}}}, "work_of_separation_J_m2": 3.29, "parted_face": "The faces keep the interface's own arrangement or number of atoms, so they aren't both perfect.", "work_of_adhesion_against_a_perfect_face_J_m2": 3.26, "work_of_parting_one_layer_within_the_wire_J_m2": 2.17, "partner": "Every layer of it has distorted, by 0.51 to 0.76 Å.", "doubts": ["Some of these results are doubtful; see the notes after them."], "found_by": "learned potentials' searches over translations and the number of the wire's formula units, with the lowest forms relaxed in r²SCAN. The orientation and termination were chosen, and the interface was kept sharp.", "notes_on_the_results": {"doubts": ["It has an electronic state 0.10 eV a cell below the one in which it was relaxed."]}}, "doubts": ["Some of these results are doubtful; see the notes after them."], "in_the_perfect_crystal": [{"form": "in place of Cu", "r²SCAN": {"site_without_the_guest": {"neighbours": "2 Cu at a mean 2.40 Å and 8 Al at a mean 2.56 Å", "Voronoi_volume_A3": 12.1}, "guest_to_neighbours_A": {"Cu": [2.42, 2.42], "Al": [2.65, 2.65, 2.65, 2.65, 2.66, 2.66, 2.66, 2.66]}, "guest_Voronoi_volume_A3": 13.3, "largest_move_of_the_host_A": 0.11, "guest_Bader_charge_e": 0.63, "guest_Hirshfeld_moment_muB": 0.0}, "PBEsol": {"guest_Hirshfeld_moment_muB": 0.0}, "RPBE": {"guest_Hirshfeld_moment_muB": 0.0}}], "at_the_interface": [{"form": "in place of Cu, 1.6 Å from the plane (the tightest site)", "such_places_per_nm2": 0.93, "r²SCAN": {"site_without_the_guest": {"neighbours": "8 Al at a mean 2.55 Å, 1 Cu at a mean 2.51 Å and 1 Ti at a mean 3.01 Å", "Voronoi_volume_A3": 13.1}, "guest_off_that_site_A": 1.04, "guest_to_neighbours_A": {"Al": [2.66, 2.78, 2.79, 2.82, 2.82, 2.85], "Ti": [2.88, 2.97], "Cu": [3.15, 3.32, 3.93]}, "guest_Voronoi_volume_A3": 18.0, "largest_move_of_the_host_A": 1.41, "guest_Hirshfeld_moment_muB": 0.59, "segregation_energy_eV": -1.32}, "PBEsol": {"guest_Hirshfeld_moment_muB": 0.0}, "RPBE": {"guest_Hirshfeld_moment_muB": 0.0}}, {"form": "in place of Cu, 1.6 Å from the plane", "such_places_per_nm2": 0.93, "r²SCAN": {"site_without_the_guest": {"neighbours": "8 Al at a mean 2.57 Å, 1 Cu at a mean 2.51 Å and 1 Ti at a mean 2.92 Å", "Voronoi_volume_A3": 13.2}, "guest_off_that_site_A": 0.95, "guest_to_neighbours_A": {"Al": [2.65, 2.78, 2.8, 2.82, 2.85, 2.85, 3.27, 3.31], "Ti": [2.88, 2.98], "Cu": [3.07, 3.37]}, "guest_Voronoi_volume_A3": 17.9, "largest_move_of_the_host_A": 1.26, "guest_Hirshfeld_moment_muB": 0.28, "segregation_energy_eV": -1.31}}, {"form": "in place of Cu, 1.8 Å from the plane (the roomiest site)", "such_places_per_nm2": 0.93, "r²SCAN": {"site_without_the_guest": {"neighbours": "1 Cu at a mean 2.47 Å, 8 Al at a mean 2.61 Å and 1 Ti at a mean 2.83 Å", "Voronoi_volume_A3": 13.6}, "guest_off_that_site_A": 0.85, "guest_to_neighbours_A": {"Al": [2.66, 2.68, 2.72, 2.83, 2.85, 2.88, 2.89, 3.04, 3.16], "Ti": [2.75], "Cu": [2.78, 3.45]}, "guest_Voronoi_volume_A3": 16.6, "largest_move_of_the_host_A": 0.61, "guest_Hirshfeld_moment_muB": 0.14, "segregation_energy_eV": -1.29}}, {"form": "in place of Cu, 1.8 Å from the plane", "such_places_per_nm2": 0.93, "r²SCAN": {"site_without_the_guest": {"neighbours": "1 Cu at a mean 2.45 Å, 8 Al at a mean 2.59 Å and 1 Ti at a mean 2.80 Å", "Voronoi_volume_A3": 13.3}, "guest_off_that_site_A": 0.9, "guest_to_neighbours_A": {"Al": [2.65, 2.65, 2.73, 2.81, 2.82, 2.85, 2.91, 3.01, 3.2], "Cu": [2.79, 3.37], "Ti": [2.8]}, "guest_Voronoi_volume_A3": 16.6, "largest_move_of_the_host_A": 0.66, "guest_Hirshfeld_moment_muB": 0.19, "segregation_energy_eV": -1.21}}, {"form": "in place of Cu, 2.3 Å from the plane", "such_places_per_nm2": 0.93, "r²SCAN": {"site_without_the_guest": {"neighbours": "1 Cu at a mean 2.40 Å, 8 Al at a mean 2.58 Å and 1 Ti at a mean 2.92 Å", "Voronoi_volume_A3": 13.1}, "guest_to_neighbours_A": {"Al": [2.55, 2.55, 2.69, 2.69, 2.73, 2.78, 2.81, 2.92, 3.1], "Cu": [2.61], "Ti": [2.82]}, "guest_Voronoi_volume_A3": 15.0, "largest_move_of_the_host_A": 0.58, "guest_Bader_charge_e": 0.71, "guest_Hirshfeld_moment_muB": 0.26, "segregation_energy_eV": -0.71}}, {"form": "in place of Cu, 2.1 Å from the plane", "such_places_per_nm2": 0.93, "r²SCAN": {"site_without_the_guest": {"neighbours": "1 Cu at a mean 2.40 Å, 8 Al at a mean 2.57 Å and 1 Ti at a mean 2.93 Å", "Voronoi_volume_A3": 13.1}, "guest_off_that_site_A": 0.67, "guest_to_neighbours_A": {"Al": [2.55, 2.6, 2.61, 2.71, 2.72, 2.83, 2.93, 2.95], "Cu": [2.64, 3.14], "Ti": [2.83]}, "guest_Voronoi_volume_A3": 15.4, "largest_move_of_the_host_A": 0.57, "guest_Hirshfeld_moment_muB": 0.05, "segregation_energy_eV": -0.66}}], "lowest_form": {"segregation_energy_eV": {"r²SCAN": -1.32, "PBEsol": -1.04, "RPBE": -1.05}, "agreement": "The methods agree on the sign. In r²SCAN, PBEsol and RPBE the interface binds the guest. They span 0.28 eV, or 21% of the largest."}, "cohesion": {"method": "The cell is parted between its two materials by 13 Å of vacuum, with a dipole correction, and relaxed. The change in the work of separation is the guest's energy on the faces less that in its lowest form at the interface (Rice and Wang's measure), so a positive one strengthens it and a negative one embrittles it. This is ideal brittle parting, with no plasticity, and it matters only as far as the guest gathers there. r²SCAN relaxed 10 of the potential's forms on the faces. The two materials stay joined at the cell's second interface.", "lab_check": "This sort missed its lab check, of the sign of a guest's effect on adhesion. With the guest in the lowest form that counted on either face, r²SCAN (in some cases r²SCAN+rVV10) had the right sign in 12 of 13 cases where it lowers a measured adhesion, and in 6 of 11 where it raises one (3 of 11 before we found values on oxides' faces unsound, and stopped counting them). With the guest kept on the wire's face those were 9 of 13 and 9 of 11. Most of the measurements are loose, and a bare face can be far more reactive than a real one.", "doubts": ["Some of these results are doubtful; see the notes after them."], "with_the_guest_on_the_face_of_the_wire": {"form": "in place of Cu, 0.6 Å beneath the outermost plane of the face of CuAl2, though open to the vacuum", "r²SCAN": {"site_without_the_guest": {"neighbours": "1 Cu at a mean 2.46 Å and 8 Al at a mean 2.54 Å", "Voronoi_volume_A3": 13.9}, "guest_off_that_site_A": 0.57, "guest_to_neighbours_A": {"Al": [2.63, 2.7, 2.7, 2.72, 2.73, 2.78, 2.83, 2.95, 3.1], "Cu": [2.74]}, "largest_move_of_the_host_A": 0.98, "guest_Bader_charge_e": 0.85, "guest_Hirshfeld_moment_muB": 0.03, "change_in_work_function_eV": 0.12, "segregation_energy_eV": -0.4}, "PBEsol": {"guest_Hirshfeld_moment_muB": 0.0}, "RPBE": {"guest_Hirshfeld_moment_muB": 0.0}, "change_in_work_of_separation_eV_per_guest": {"r²SCAN": 0.92, "PBEsol": 0.91, "RPBE": 0.8}, "at_this_coverage": {"r²SCAN": {"J_m2": 0.14, "percent_of_the_clean_work": 4.1}}, "agreement": "The methods agree on the sign. In r²SCAN, PBEsol and RPBE it raises the work of separation of the interface. They span 0.12 eV, or 13% of the largest."}, "with_the_guest_on_the_face_of_the_other_material": {"form": "1.5 Å beyond the outermost plane of the face of Ti, with one Cu site left empty on the other face", "r²SCAN": {"site_without_the_guest": {"neighbours": "8 Al at a mean 2.53 Å and 1 Cu at a mean 2.47 Å", "Voronoi_volume_A3": 13.6}, "guest_to_neighbours_A": {"Ti": [2.34]}, "largest_move_of_the_host_A": 0.37, "guest_Hirshfeld_moment_muB": 1.74, "change_in_work_function_eV": -0.31, "segregation_energy_eV": 0.12}, "PBEsol": {"guest_Hirshfeld_moment_muB": 1.48}, "RPBE": {"guest_Hirshfeld_moment_muB": 1.64}, "change_in_work_of_separation_eV_per_guest": {"r²SCAN": 1.44, "PBEsol": 1.71, "RPBE": 1.44}, "at_this_coverage": {"r²SCAN": {"J_m2": 0.21, "percent_of_the_clean_work": 6.5}}, "agreement": "The methods agree on the sign. In r²SCAN, PBEsol and RPBE it raises the work of this parting, which isn't the easiest. They span 0.27 eV, or 16% of the largest."}, "notes_on_the_results": {"doubts": ["A form that counts on the faces moves three or more of the host's atoms by over 0.6 Å in this narrow cell, so its energy may depend on the coverage. ", "In r²SCAN, PBEsol and RPBE, on the faces, the cell without the guest is magnetic, and the guest can change its moments.", "The clean CuAl2 parts more easily within itself, so this isn't where the joint would break, and its own atoms may also gain by staying on the other face.", "So its faces are metastable, and the value of a guest that disturbs them is unsure by up to about 0.3 eV."]}}, "structure": {"about": "The lowest form at the interface, relaxed in r²SCAN, in Å, from the guest outwards. The interface is normal to z.", "cell": [[6.001, 6.001, 0.0], [-12.001, 6.001, 0.0], [-1.724, -0.366, 21.631]], "atoms": "Ti 0.00 0.00 0.00; Al 1.07 1.43 -1.97; Al -0.44 2.71 0.38; Al -0.12 -1.98 -1.97; Al -1.90 -2.01 0.53; Al -2.69 0.65 0.56; Al 2.60 -0.96 0.69; Ti 0.40 -1.80 2.22; Ti -0.48 1.34 2.61; Cu -0.82 0.18 -3.03; Cu 1.75 -2.77 -0.54; Al -1.81 2.07 -1.88; Al -2.73 -0.79 -1.80; Al 2.98 1.50 0.64; Al 2.75 -0.71 -1.97; Ti 2.18 0.29 3.00; Ti -2.11 -0.89 3.06; Cu 1.92 3.37 -0.61; Al -0.14 -4.13 0.60; Ti 1.73 3.40 2.28; Al 1.12 -0.77 -4.32; Cu 1.97 -2.82 -3.06; Al -0.07 4.24 -1.96; Ti -3.16 2.79 2.21; Ti -1.61 -3.52 2.80; Ti 3.04 -2.74 2.60; Cu 4.83 -0.11 -0.52; Al 0.01 2.27 -4.30; Cu -3.64 3.18 -0.64; Al 3.98 2.15 -1.83; Ti 0.24 -0.05 4.92; Cu 2.07 3.33 -3.07; Al -1.88 -1.81 -4.28; Ti -0.85 4.07 2.90; Al -4.75 1.07 -1.93; Al 0.95 -4.85 -1.82; Al -2.93 1.12 -4.23; Al -2.18 4.78 0.58; Ti -4.49 0.42 2.81; Al 3.00 1.19 -4.23; Ti 4.82 -0.31 2.26; Al 4.60 -2.69 0.43; Ti -2.20 1.15 4.81; Al -5.36 -0.80 0.57; Al 2.58 -4.81 0.55; Al -5.18 1.85 0.63; Cu -0.88 0.17 -5.48; Ti 1.01 -4.54 3.11; Al -0.06 -3.77 -4.21; Ti 1.40 -2.52 4.87; Al 3.99 -3.65 -2.03; Cu 4.99 0.12 -2.96; Cu -3.88 3.18 -3.02; Ti -0.03 2.64 5.26; Ti 2.58 2.27 4.84; Ti -1.22 -2.27 5.37; Al 4.06 -1.89 -4.21; Al -1.87 4.18 -4.23; Ti 3.59 -1.03 5.05; Al -3.05 5.36 -1.92; Cu 2.01 -2.79 -5.48; Al -4.89 -0.68 -4.26; Al 6.11 -1.90 -1.82; Cu 2.11 3.21 -5.46; Ti -4.40 -1.21 4.87; Al 1.19 1.15 -6.56; Ti -3.15 3.68 4.91; Ti -3.45 5.41 2.89; Al 0.01 -1.90 -6.77; Cu -7.02 0.59 -0.64; Al 2.95 -4.85 -4.29; Al 6.98 -1.22 0.76; Al -1.88 2.20 -6.57; Ti 5.09 1.11 5.01; Ti 3.97 -3.63 4.89; Ti -4.84 1.53 5.25; Ti -5.95 3.08 2.94; Al -2.98 -0.70 -6.66; Cu 5.03 0.18 -5.35; Al 3.14 -0.85 -6.60; Ti 2.16 0.47 7.02; Cu -3.89 3.18 -5.40; Ti -2.64 -0.64 6.96; Ti -0.49 0.84 7.49; Cu -6.97 0.27 -3.04; Ti 0.59 -1.60 7.42; Ti -7.25 0.92 2.13; Al -5.97 2.28 -4.21; Al 0.05 4.22 -6.58; Cu -0.87 0.28 -7.90; Ti 6.37 -1.18 4.86; Ti -3.00 2.03 7.32; Ti 1.79 3.14 7.40; Ti 2.41 -5.68 5.48; Al 4.10 2.09 -6.85; Al 7.10 -0.78 -4.19; Al -4.94 1.18 -6.56; Ti 0.91 -4.25 7.17; Ti -1.44 4.17 7.14; Ti -6.92 -0.06 4.84; Ti 3.09 -2.71 7.50; Al 4.05 -3.77 -6.61; Ti -1.72 -4.00 7.48; Cu 2.18 -2.79 -7.91; Cu 1.99 3.22 -7.82; Cu -6.97 0.22 -5.43; Al -2.99 5.22 -6.61; Al 1.85 -0.19 -8.79; Al 6.04 -1.98 -6.48; Ti -5.26 -0.35 7.41; Ti 5.32 -0.44 7.38; Al -1.82 -1.96 -8.92; Cu -3.95 3.18 -7.81; Cu 5.26 -0.08 -7.71; Ti -1.48 -1.98 9.17; Al -1.53 3.78 -8.73; Ti -4.14 4.44 7.49; Al 7.08 1.16 -6.48; Ti -2.39 0.60 9.43; Ti -6.27 2.96 6.89; Ti -0.29 2.77 9.37; Al 0.35 1.95 -9.75; Ti 3.26 -0.86 9.46; Ti 0.51 -0.13 10.10; Cu -0.29 -0.47 -10.12; Ti 2.69 1.87 9.66; Al -2.28 1.14 -9.88; Ti 1.21 -3.00 9.68; Al 0.90 -2.62 -9.97; Cu 3.79 -1.53 -9.63; Cu -7.03 0.26 -7.82; Ti -5.07 1.58 9.20; Cu 2.72 2.46 -10.00; Al -5.10 1.37 -9.30; Ti -7.74 0.82 7.44; Al 4.60 0.88 -9.74; Ti -4.23 -1.47 9.94; Al -4.79 -1.48 -9.73; Al 3.63 -4.03 -9.58; Ti -3.00 3.32 10.10; Ti 2.17 -5.61 9.31; Cu -3.71 3.12 -10.15; Ti 5.87 -1.95 9.42; Ti 3.94 -3.73 10.05; Ti 5.46 0.76 10.04; Cu 7.18 1.07 -8.92; Al 6.31 -1.37 -9.63; Ti -6.95 -0.52 9.62; Cu -6.85 -0.01 -10.13; Al 8.83 -0.52 -9.99"}, "notes_on_the_results": {"doubts": ["In r²SCAN, at the interface, the cell without the guest is magnetic, which may be an artefact."]}, "run_times": ["relaxations with the learned potential PET-MAD, which propose the guest's sites, 3 runs (96 to 150 atoms): 52 to 443 s each on 16 vCPUs (AMD EPYC, Intel Xeon).", "r²SCAN relaxation, 13 runs (96 to 150 atoms): 84 to 2,199 s each on 8 vCPUs (AMD EPYC, AMD EPYC 9755, AMD EPYC 9845, Intel Xeon, Intel Xeon Platinum 8488C).", "r²SCAN single point, with a search for lower electronic states, in the DFT code (96 atoms): 375 s on 8 vCPUs (AMD EPYC).", "r²SCAN single point, with a search for lower electronic states, in the DFT code, 2 runs (96 to 150 atoms): 161 to 2,812 s each on 16 vCPUs (AMD EPYC).", "PBEsol stresses of the perfect crystal, for its lattice, in the DFT code (6 atoms): 51 s on 16 vCPUs (AMD EPYC).", "PBEsol single point, with a search for lower electronic states, in the DFT code, 2 runs (96 atoms): 158 to 250 s each on 8 vCPUs (AMD EPYC).", "RPBE stresses of the perfect crystal, for its lattice, in the DFT code (6 atoms): 49 s on 16 vCPUs (AMD EPYC).", "RPBE single point, with a search for lower electronic states, in the DFT code, 2 runs (96 atoms): 138 to 142 s each on 8 vCPUs (AMD EPYC).", "r²SCAN relaxation, in which at least one calculation stopped for want of memory, 13 runs: 287 to 3,290 s each on 8 vCPUs (AMD EPYC, AMD EPYC 9755, Intel Xeon, Intel Xeon 6975P-C).", "r²SCAN relaxation, 25 runs (150 atoms): 27 to 87 s each on one H100.", "r²SCAN relaxation, 4 runs (150 atoms): 1,210 to 4,785 s each on 16 vCPUs (AMD EPYC, Intel Xeon, Intel Xeon 6975P-C).", "r²SCAN single point, with a search for lower electronic states, in the DFT code, 13 runs (150 atoms): 59 to 201 s each on one H100.", "PBEsol single point, with a search for lower electronic states, in the DFT code, 4 runs (150 atoms): 33 to 93 s each on one H100.", "PBEsol single point, with a search for lower electronic states, in the DFT code (150 atoms): 480 s on 16 vCPUs (AMD EPYC).", "RPBE single point, with a search for lower electronic states, in the DFT code, 4 runs (150 atoms): 36 to 128 s each on one H100.", "RPBE single point, with a search for lower electronic states, in the DFT code (150 atoms): 1,180 s on 16 vCPUs (Intel Xeon).", "r²SCAN single point, with a search for lower electronic states, in the DFT code (150 atoms): 88 s on one H200.", "PBEsol single point, with a search for lower electronic states, in the DFT code (150 atoms): 78 s on one H200.", "RPBE single point, with a search for lower electronic states, in the DFT code (150 atoms): 129 s on one H200."]}